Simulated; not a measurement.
{"material": "amorphous In₅₀Hf₂₆Zr₂₄ oxide", "nominal_atomic_percent": {"Hf": 9.45, "In": 18.18, "O": 63.64, "Zr": 8.73}, "how_its_cells_were_made": "The learned potential PET-MAD-S 1.6 cooled 6 melts of about 99 atoms (starting temperature 4100 to 4500 K) at 91 to 99 K/ps, with its pressure corrected to DFT's, to 45% of their starting temperature, and then to 300 K in a few ps. VASP, in r²SCAN+rVV10 without spin, then relaxed each glass's atoms and volume at 0 K. Springs kept the hot anions from pairing. So fast a quench leaves more disorder than a real glass has, and the composition may really crystallise or unmix.", "cells": 6, "density": {"method": "The volume that VASP's r²SCAN+rVV10 gave after the learned potential's quench.", "known_error": "It was 4% from the measured density (root mean square) in 45 oxide glasses and dense films.", "g_per_cm3": 7.21}, "thermal_conductivity": {"method": "Calculated by the harmonic theory of Allen and Feldman, in r²SCAN+rVV10 without spin, by our plane-wave PAW DFT code. That relaxed each cell's atoms again at its volume, to 0.003 eV/Å, and found its force constants by perturbation theory, at 500 eV and Γ. They were interpolated to 4×4×4 wavevectors, with the long-ranged forces of the Born charges. A mode's diffusivity sums its couplings to the others by the heat flux, and we gave that sum's delta function a Gaussian's standard deviation of 1 to 1.1 meV, which is four spacings of the lower half of the modes. The modes have Bose–Einstein statistics, and the structure is frozen at every temperature. Anharmonicity, the long free paths of sound waves, any electrons' heat and a film's interfaces are left out.", "known_error": "It usually reads low, and it failed its check on films. For about 55 bulk oxide glasses at room temperature, it gave a median 0.8 of the measured value, and 0.65 to 1.1 for eight in ten. About a quarter of those were measured as diffusivities, which we multiplied by our own heat capacities. For 19 oxide and nitride films the median was 0.8 too, but that range was 0.5 to 1.6, and it predicted the changes between one laboratory's films no better than assuming none. In–Zn and In–Ga–Zn oxides read 0.45 to 0.75, and no oxide of Hf or Zr could be checked. Other temperatures are nearly unchecked, and the cold values can be much lower still, as Si₃N₄'s was at 100 K.", "numerical_tests": "In tests on three to fourteen oxide cells each, other k-points, a higher cutoff or HSE06 moved the value at 300 K by under 2%. Twice the atoms moved Al₂O₃'s by 2%, and SiO₂'s by −1 ± 8%. VASP's force constants, with our own sum, agreed within 3% in two cells.", "cautions": ["Some of these results are doubtful; see the notes after them."], "at_300_k_w_per_m_k": 0.86, "its_standard_error_over_the_cells": 0.01, "by_cell_at_300_k_w_per_m_k": {"1": 0.883, "2": 0.872, "3": 0.893, "4": 0.857, "5": 0.815, "6": 0.841}, "thermal_diffusivity_at_300_k_mm2_per_s": 0.343, "by_temperature_w_per_m_k": {"100 K": 0.443, "150 K": 0.604, "200 K": 0.721, "250 K": 0.803, "300 K": 0.86, "400 K": 0.93, "500 K": 0.968, "600 K": 0.99}, "notes_on_the_results": {"cautions": ["In cell 3, some interpolated modes away from Γ are imaginary, and are left out."]}}, "minimum_thermal_conductivity": {"method": "Cahill and Pohl's formula, for comparison, with the speeds of sound from Voigt's averages of VASP's r²SCAN+rVV10 elastic constants. For those a learned potential proposed how the ions follow a strain.", "known_error": "For about 75 oxides and nitrides, the value at 300 K was a median 1.0 times the measured one, and 0.7 to 1.6 for eight in ten. Such cells' Young's moduli average about a fifth under the measured ones, so the speeds are probably a tenth low.", "longitudinal_and_transverse_speeds_km_per_s": [4.87, 2.5], "at_300_k_w_per_m_k": 0.9, "at_high_temperature_w_per_m_k": 1.0}, "thermodynamics": {"method": "Our harmonic sums over the same r²SCAN+rVV10 modes of our DFT code, at constant volume.", "known_error": "They weren't checked against measurements. They leave out anharmonicity, expansion, the glass transition and the configurational entropy.", "heat_capacity_j_per_g_k": {"100 K": 0.151, "150 K": 0.223, "200 K": 0.279, "250 K": 0.319, "300 K": 0.348, "400 K": 0.384, "500 K": 0.404, "600 K": 0.416}, "vibrational_entropy_at_300_k_j_per_k_and_mole_of_atoms": 21.3, "zero_point_energy_mev_per_atom": 63.5}, "vibrations": {"method": "Our sums over the same harmonic r²SCAN+rVV10 modes and Allen–Feldman diffusivities of our DFT code, with the cells pooled. A participation ratio is 1 where all atoms share a mode's energy equally.", "known_error": "They weren't checked against measurements. In four cells of various glasses, VASP's wavenumbers agreed within about 5 cm⁻¹ (root mean square). So small a cell describes the lowest band poorly, and overstates a localised mode's participation ratio.", "columns": ["per cent of the modes", "their mean diffusivity in mm²/s", "per cent of the conductivity at 300 K", "their mean participation ratio at Γ", "per cent of the infrared intensity at Γ, by the Born charges of every cell"], "by_wavenumber_per_cm": {"0 to 50": [2.0, 0.81, 5.9, 0.16, 0.3], "50 to 100": [8.6, 0.475, 15.2, 0.25, 1.0], "100 to 150": [10.8, 0.412, 16.2, 0.3, 2.0], "150 to 200": [9.3, 0.377, 12.3, 0.36, 4.3], "200 to 250": [8.9, 0.302, 9.2, 0.38, 8.0], "250 to 300": [8.0, 0.259, 6.7, 0.38, 9.1], "300 to 350": [6.9, 0.271, 5.7, 0.34, 14.3], "350 to 400": [6.9, 0.314, 6.2, 0.33, 16.5], "400 to 450": [7.1, 0.32, 6.1, 0.32, 13.4], "450 to 500": [7.0, 0.291, 5.0, 0.31, 11.6], "500 to 550": [6.4, 0.276, 4.0, 0.28, 7.5], "550 to 600": [5.3, 0.27, 2.9, 0.27, 4.5], "600 to 650": [4.6, 0.274, 2.4, 0.24, 3.2], "650 to 700": [3.9, 0.213, 1.4, 0.2, 1.9], "700 to 750": [2.6, 0.132, 0.5, 0.13, 1.2], "750 to 800": [1.2, 0.071, 0.1, 0.08, 0.8], "800 to 850": [0.3, 0.041, 0.0, 0.04, 0.3], "850 to 900": [0.1, 0.053, 0.0, 0.02, 0.2]}}, "dielectric_response": {"method": "Perturbation theory in r²SCAN+rVV10 by our DFT code, on a shifted 2×2×2 mesh, with the ions' part from the harmonic modes at Γ. One soft mode can dominate that part in a cell, so these are medians over every cell.", "known_error": "These weren't themselves checked against measurements. In 356 oxide cells both constants were a median 2% above those of a method in VASP, whose static constant erred by about 25% against measured oxides. That one was 1.6 to 1.8 times too high for five of nine films with much La or Zr, and only 0.4 to 0.6 of the four highest measured constants, those of Nb₂O₅, SrTa₂O₆, LaLuO₃ and a bismuth borate.", "electronic_dielectric_constant": 4.43, "static_dielectric_constant": 20.5, "mean_born_charges_e": {"Hf": 4.98, "In": 3.37, "O": -2.39, "Zr": 5.01}}, "run_times": ["r²SCAN+rVV10 relaxation, perturbation theory with a field and Allen–Feldman sums in our DFT code, 6 runs (99 atoms): 635 to 820 s each on 16 vCPUs (AMD EPYC)."]}